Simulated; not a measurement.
{"formula": "K3Na2SnP3", "space_group": "Cmce", "property": "point defect", "of": {"defect": "Na vacancy", "site": ["Na", "8d", 0.0808, 0, 0]}, "method": {"name": "r²SCAN+rVV10 supercell at one k-point, searched from several starting structures in PBEsol, corrected for its size, and set against HSE06's band edges", "program": "VASP 6.6.1, with our DFT code for the band edges and the permittivity, and pydefect 0.10.1 for the correction", "known_error": "This sort of defect wasn't checked systematically, but donors' levels deeper than 0.1 eV were 0.4 eV from measured ones on average, and anion vacancies' 0.6 eV, and localised holes were up to 0.8 eV too deep; formation energies were 0.5 eV off for Schottky and Frenkel pairs, nearly all in halides, and a like calculation of neutral oxygen vacancies was 0.8 eV off."}, "notes": ["The remaining notes are on the crystal's structure and ground state.", "The gap in r²SCAN+rVV10 is typically 20 to 30% too narrow, by our tests."], "caution": "Some of these results are doubtful; see the notes after them.", "values": {"host_band_gap_eV": 1.82, "stable_charges": [0, -1], "further_charges_may_be_stable": true, "transition_levels": [{"charges": "0/-1", "above_valence_band_eV": 0.6, "below_conduction_band_eV": 1.23, "kind": "hole localised at the defect"}], "formation_energy_with_fermi_level_at_valence_band_top_eV": {"0": 1.25, "-1": 1.85}, "formation_energy_with_fermi_level_in_mid_gap_eV": 0.93, "growth_for_these_energies": {"favours_the_defect": "most", "chemical_potentials_from_elements_at_0_K_eV": {"Na": -0.6}, "in_equilibrium_with": ["solid K₂P₃ from the Materials Project", "solid KP from the Materials Project", "solid K₆Sn₃P₅ (structure by analogy)"]}, "opposite_growth": {"chemical_potentials_from_elements_at_0_K_eV": {"Na": -0.25}, "in_equilibrium_with": ["solid KSn from the Materials Project", "solid Na₃P from the Materials Project", "solid K₂NaP (structure by analogy)"], "adds_to_formation_energy_eV": 0.35}, "unpaired_electrons": {"0": 1, "-1": 0}}, "structure": {"cell": {"a": 19.827, "b": 6.617, "c": 14.904}, "sites": [["K", "8f", 0, 0.2359, 0.1802], ["K", "16g", 0.1673, 0.228, 0.8239], ["Na", "8d", 0.0808, 0, 0], ["Na", "8d", 0.2446, 0, 0], ["Sn", "8d", 0.4114, 0, 0], ["P", "8f", 0, 0.2043, 0.407], ["P", "16g", 0.1583, 0.2205, 0.604]], "relaxed_in": "r²SCAN+rVV10", "starting_structure": "a calculated one from the Materials Project"}, "ground_state": {"method": "r²SCAN+rVV10", "program": "our DFT code", "energy_above_hull_meV_per_atom": 0, "magnetic_order": "none"}, "notes_on_the_results": {"notes": ["Charges from +1 to −1 were calculated, in a supercell of 72 atoms whose images lie 10.5 Å apart. There, at one mean-value k-point, away from Γ, VASP relaxed ten defect structures with PBEsol, and then, with r²SCAN+rVV10, the best at each charge that the defect held. A relaxation stops, often at its first step in the second functional, once it is predicted to gain under 4 meV more in the first or 8 meV in the second, and that gain is counted. One that runs out of steps may have up to 50 meV left. The size correction (after Kumagai and Oba) uses a static permittivity of 8.6 to 13.2 by axis. Of two sites it is on the one that is lowest at a charge of −1, by 0.21 eV in PBEsol. Its other charges were started only there, and on another site its levels may differ.", "Aligned by the mean electrostatic potential, HSE06's valence-band top lies 0.27 eV below r²SCAN+rVV10's, and its conduction-band bottom 0.10 eV above r²SCAN+rVV10's, whose gap is 1.45 eV with the supercell's settings. These values leave out spin–orbit coupling, which hardly changes the ground state's gap. Unless it is said below, a deep level stays put while those edges move, so its depth changes by that edge's shift.", "At the level (0/−1) the hole is localised on a single P (one with 5 K, 2 Na and 1 Sn neighbours). Its energy is taken from the orbital that it empties, in the distorted cell with that orbital filled, since r²SCAN would spread it out, and moves with the valence-band top from r²SCAN to HSE06. In our tests holes that spread this far over their neighbours came out 0.2 to 0.3 eV too deep in a cell of the usual size. It isn't known whether the defect can turn positive, since no starting structure put a second hole into the first one's distortion.", "At a charge of −1, its 4 nearest P (at first 2.87 Å away) move about 0.1 Å outwards, its 2 nearest Na (at first 3.20 to 3.25 Å away) move about 0.15 Å inwards, its 2 nearest Sn (at first 3.31 Å away) move about 0.05 Å inwards, and its 2 nearest K (at first 3.48 Å away) move about 0.25 Å inwards. At a charge of 0 the defect has the localised hole. 52% of its orbital is on one P, with 7% on another P nearby. The first P's bond to Sn, of 2.52 Å, lengthens by 0.04 Å, its 2 bonds to Na, of 2.82 to 2.95 Å, lengthen by between 0.00 and 0.05 Å, and its 5 bonds to K, of 3.23 to 3.50 Å, lengthen by between 0.05 and 0.19 Å.", "The following capture's numbers are only for information, and aren't settled, since the carrier is loosely trapped, and in GaN such a one's emission came out 0.8 eV too low. At a charge of 0 the defect can capture an electron from the conduction-band bottom, which frees 1.23 eV. The atoms then move, by 2.6 amu^½ Å in mass-weighted distance, and give 0.32 eV to phonons, so the emission peaks at 0.91 eV. Of that relaxation, 0.13 eV is the correction for the cell's size, mostly for the ions' polarisation beyond it. The motion and its forces are only those within the cell. By the forces that set off that motion, the phonons' mean energy is 24 meV, and so the Huang–Rhys factor is 13. That makes the band 0.20 eV wide at half its height in the cold, and 0.31 eV at 300 K. The two states' parabolas cross 0.66 eV up, which is the classical barrier to capture without light. Any error in HSE06's gap passes into these energies.", "With the Fermi level at the valence-band top, Sn on Na's site and a distant vacancy of Sn together cost 1.7 eV less, so there this vacancy may turn into such a pair."]}, "run_times": {"this_property": ["Our DFT code, r²SCAN single point (36 atoms, 12 k-points): 25 s on 4 vCPUs (AMD EPYC).", "Our DFT code, r²SCAN single point (36 atoms, 48 k-points): 17 s on 16 vCPUs (AMD EPYC).", "Our DFT code, r²SCAN single point with band energies, 3 runs (36 atoms): from 10 s (24 k-points, bands at 4 k-points) to 27 s (12 k-points, bands at 59 k-points) on 16 vCPUs (AMD EPYC), summing to 57 s.", "Our DFT code, HSE06 single point with band energies (36 atoms, 6 k-points, bands at 2 k-points): 2.8 min on 32 vCPUs (Intel Xeon).", "Our DFT code, r²SCAN DFPT Γ-point phonons, permittivity and Born charges with their ground state (36 atoms, 16 k-points, further k-points of its own for the field's response): 3.0 min on 16 vCPUs (AMD EPYC).", "pydefect, finite-size charge corrections, 18 runs: 1 to 3 s each on 4 vCPUs (AMD EPYC), summing to 37 s.", "Its runs, timed or not, include those on the perfect crystal, and any on an element, but not those behind its hull of competing phases."]}}